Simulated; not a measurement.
{"formula": "Cs2RbMn2Cl7", "space_group": "I4/mmm", "property": "Bader charges", "method": {"name": "r²SCAN+U+rVV10 (U = 1.7 eV on Mn), with Bader's analysis of the density", "program": "our DFT code", "known_error": "In our tests on over 100 crystals, our DFT code's and VASP's mean charges of an element differed by 0.01 e in the median, and by about 0.3 e at most, in perchlorates, where our DFT code's match a calculation with all the electrons."}, "notes": ["A Bader charge is not an oxidation state: in a salt it's usually smaller, and in an alloy it also counts how the atoms share the space.", "Our own script averages the atoms' charges, and gives any maximum of the density on a bond between two like atoms of a non-metal or metalloid to those atoms.", "The remaining notes are on the crystal's structure and ground state.", "In our tests on five chlorides and bromides, the gap in r²SCAN with a U was up to 1.5 eV too narrow.", "r²SCAN+U+rVV10 can choose the wrong magnetic order, or give one to a crystal that really has none."], "values": {"mean_charges_e": {"Cs": 0.86, "Rb": 0.88, "Mn": 1.46, "Cl": -0.79}, "mean_basin_volumes_Å3": {"Cs": 37.2, "Rb": 27.3, "Mn": 11.2, "Cl": 30.7}}, "structure": {"cell": {"a": 5.076, "c": 26.774}, "sites": [["Cs", "4e", 0, 0, 0.182], ["Rb", "2a", 0, 0, 0], ["Mn", "4e", 0, 0, 0.4049], ["Cl", "2b", 0, 0, 0.5], ["Cl", "4e", 0, 0, 0.3113], ["Cl", "8g", 0, 0.5, 0.0912]], "relaxed_in": "r²SCAN+U+rVV10 (U = 1.7 eV on Mn)", "starting_structure": "a calculated one from the Alexandria database"}, "ground_state": {"method": "r²SCAN+U+rVV10", "program": "our DFT code", "energy_above_hull_meV_per_atom": 6, "magnetic_order": "antiferromagnetic"}, "run_times": {"this_property": ["Our DFT code, r²SCAN+U+rVV10 single point with Bader charges (24 atoms, 64 k-points, spin-polarised): 52 s on 16 vCPUs (Intel Xeon)."]}}